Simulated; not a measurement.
{"formula": "K3PaSn2S6", "space_group": "C2/m", "property": "effective masses", "method": {"name": "r²SCAN+rVV10 without spin–orbit coupling or phonons, as the bare bands' conductivity masses, averaged over each edge's carriers at 300 K", "program": "The DFT code and BoltzTraP2 26.3.1"}, "notes": ["A carrier's mass is the harmonic mean over directions.", "The distance to the next band is the least at one k-point, among the states within 0.1 eV of the edge.", "A density-of-states mass gives the effective density of states at 300 K, and can lie under the conductivity mass where a band isn't parabolic.", "Values are capped at 50 mₑ. A heavier mass is only rough, and the interpolation's noise can make it far too light.", "In reality an actinide's 5f bands are much changed by spin–orbit coupling and by correlation, which are left out, so the figures for any edge that is made of them are only a rough guide.", "Coordinates of k are in the reciprocal axes of the conventional cell.", "The remaining notes are on the crystal's structure and ground state.", "Few compounds of Pa have been made, so a missing competing phase is likelier than usual.", "The gap in r²SCAN+rVV10 is typically 20 to 30% too narrow, by our tests.", "With spin–orbit coupling a gap in r²SCAN+rVV10 is usually too narrow, so it needn't be nearer the real one than the gap without."], "caution": "Some of these results are doubtful; see the notes after them.", "structure": {"cell": {"a": 7.24, "b": 12.52, "c": 7.479, "beta": 108.74}, "sites": [["K", "2a", 0, 0, 0], ["K", "4g", 0, 0.3246, 0], ["Pa", "2d", 0, 0.5, 0.5], ["Sn", "4h", 0, 0.1653, 0.5], ["S", "4i", 0.2609, 0, 0.7071], ["S", "8j", 0.2228, 0.3454, 0.7049]], "relaxed_in": "r²SCAN+rVV10", "starting_structure": "a calculated one from the Alexandria database"}, "values": {"electron_mass_mₑ": 48, "electron_masses_by_direction_mₑ": {"at 10° from a": 34, "along b": 47, "at 10° from the normal to the ab plane": "over 50"}, "electron_density_of_states_mass_mₑ": 16, "effective_density_of_conduction_states_at_300_K_per_cm3": 1.6e+21, "conduction_bottom_at": "zone-boundary point k = (0, 1, 0.5)", "distance_to_the_next_conduction_band_eV": 0.08, "hole_mass_mₑ": 0.91, "hole_masses_by_direction_mₑ": {"along a": 0.59, "along b": 0.62, "normal to the ab plane": "over 50"}, "hole_density_of_states_mass_mₑ": 2.4, "effective_density_of_valence_states_at_300_K_per_cm3": 9.2e+19, "valence_top_at": "zone-boundary point k = (0, 0, 0.5)", "distance_to_the_next_valence_band_eV": 0.64}, "ground_state": {"method": "r²SCAN+rVV10", "program": "dft", "energy_above_hull_meV_per_atom": 0, "magnetic_order": "none"}, "notes_on_the_results": {"notes": ["Electrons, whose edge lies at the zone-boundary point k = (0, 1, 0.5): 34.5 mₑ at 10° from a, 47.2 along b and 79 at 10° from the normal to the ab plane, with a harmonic mean of 47.7. Their density-of-states mass, with all bands and valleys, is 16.1 mₑ. At the edge's own wavevector, the next band lies 0.16 eV higher. Among the states within 0.1 eV of the edge, that vertical distance falls to about 0.08 eV.", "Holes, whose edge lies at the zone-boundary point k = (0, 0, 0.5): 0.59 mₑ along a, 0.62 along b and 140 normal to the ab plane, with a harmonic mean of 0.91. Their density-of-states mass, with all bands and valleys, is 2.38 mₑ. At the edge's own wavevector, the next band lies 0.88 eV lower. Among the states within 0.1 eV of the edge, that vertical distance falls to about 0.64 eV."], "on_the_method": {"known_error": "We have no test on bands as narrow as its electrons', whose masses depend strongly on the functional, and whose real carriers often hop as small polarons."}}, "run_times": {"this_property": ["r²SCAN+rVV10 single point with band energies, 5 runs (12 atoms, 30 k-points): from 10 s (bands at 55 k-points) to 30 s (bands at 320 k-points) on 16 vCPUs (Intel Xeon), summing to 1.9 min.", "r²SCAN+rVV10 single point with band energies (12 atoms, 30 k-points, bands at 1 k-point): 13 s on 4 vCPUs (Intel Xeon).", "BoltzTraP2, band interpolation and Boltzmann transport (12 atoms, 6 bands, 565 irreducible k-points): 5 s on 4 vCPUs (AMD EPYC).", "Together these used 32 vCPU-minutes."]}}